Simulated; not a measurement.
{"formula": "Na3VOS3", "space_group": "Cmc2_1", "property": "Pockels effect", "method": {"name": "r²SCAN perturbation theory for χ⁽²⁾, the Raman tensors, the Born charges and the vibrations at Γ, in a clamped cell at 0 K and at low optical frequency", "program": "The DFT code, with our own scripts for combining those by Veithen, Gonze and Ghosez's formula", "known_error": "In our tests on ten bulk crystals with gaps over 1.5 eV in r²SCAN, a main entry was typically 16% from the measured one and 0.6 to 1.3 times it, but three or four times off against films of AlN and GaN, and other entries were rougher."}, "notes": ["r is in Voigt's notation, with x, y and z along a, b and c. Symmetry gives the entries that aren't listed, and all change sign in the inverted crystal.", "Each largest value is over all polarisations of the light and directions of the field. The field's sense, which isn't given, is the one that makes r positive, and its parts' signs follow that.", "A field E changes the refractive index n by −n³rE/2.", "The remaining notes are on the crystal's structure and ground state.", "In our tests on thirteen oxides of pentavalent V, the gap in r²SCAN was from 13% narrower than the measured one to 30% wider, and more often wider."], "values": {"largest_r_pm_per_V": 2.52, "largest_n3r_pm_per_V": 18.0, "largest_n3r_over_the_permittivity_along_the_field_pm_per_V": 2.04, "of_the_largest_r": {"light_polarised": "at θ = 47° from z and φ = 0° from x", "field": "at θ = 83° from z and φ = 0° from x", "electrons_part_pm_per_V": 1.97, "ions_part_pm_per_V": 0.55, "clamped_permittivity_along_the_field": 9.82, "vibrations_that_give_most": [{"frequency_cm-1": 92, "part_pm_per_V": 2.13, "kinetic_energy": "50% on Na and 47% on S"}, {"frequency_cm-1": 120, "part_pm_per_V": -1.33, "kinetic_energy": "75% on Na and 22% on S"}, {"frequency_cm-1": 221, "part_pm_per_V": -0.73, "kinetic_energy": "62% on S and 36% on Na"}]}, "of_the_largest_n3r_over_the_permittivity": {"light_polarised": "at θ = 67° from z and φ = 0° from x", "field": "at θ = 34° from z and φ = 0° from x", "refractive_index": 1.996, "r_pm_per_V": 1.85, "electrons_part_pm_per_V": 1.72, "ions_part_pm_per_V": 0.13, "clamped_permittivity_along_the_field": 7.21, "vibrations_that_give_most": [{"frequency_cm-1": 92, "part_pm_per_V": 0.85, "kinetic_energy": "50% on Na and 47% on S"}, {"frequency_cm-1": 120, "part_pm_per_V": -0.53, "kinetic_energy": "75% on Na and 22% on S"}]}, "r_pm_per_V": {"r51": -2.5, "r42": -2.26, "r13": -1.38, "r33": 0.89, "r23": -0.87}, "electrons_parts_pm_per_V": {"r51": -1.94, "r42": -1.29, "r13": -1.5, "r33": 0.86, "r23": -1.0}, "ions_parts_pm_per_V": {"r51": -0.56, "r42": -0.97, "r13": 0.12, "r33": 0.03, "r23": 0.13}, "refractive_indices_for_light_polarised": {"along a": 2.04, "along b": 2.031, "along c": 1.791}}, "structure": {"cell": {"a": 9.652, "b": 11.871, "c": 5.87}, "sites": [["Na", "4a", 0, 0.1186, 0], ["Na", "8b", 0.2065, 0.3794, 0.02], ["V", "4a", 0, 0.2965, 0.419], ["O", "4a", 0, 0.3014, 0.1374], ["S", "4a", 0, 0.1187, 0.5158], ["S", "8b", 0.1895, 0.376, 0.5344]], "relaxed_in": "r²SCAN", "starting_structure": "a measured one from the Crystallography Open Database"}, "ground_state": {"method": "r²SCAN", "program": "dft", "energy_above_hull_meV_per_atom": 0, "magnetic_order": "none"}, "notes_on_the_results": {"notes": ["The electrons' response keeps r²SCAN's own gap, which is about 2.2 eV on its k-mesh, though a mesh can miss the band edges. The cell is clamped, as above its acoustic resonances, so the part that a piezoelectric strain adds is left out.", "An assumed error of 0.06 eV/Å² in the force constants could change the largest r by about 0.30 pm/V.", "The product n³r is largest for about the same light and field as r."]}, "run_times": {"this_property": ["r²SCAN DFPT Raman tensors and χ⁽²⁾ with their ground state (16 atoms, 36 k-points, further k-points of its own for the field's response): 65 s on 16 vCPUs (AMD EPYC).", "r²SCAN DFPT Γ-point phonons, permittivity and Born charges with their ground state (16 atoms, 48 k-points, further k-points of its own for the field's response): 50 s on 16 vCPUs (AMD EPYC).", "Together these used 31 vCPU-minutes."]}}